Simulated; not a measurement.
{"formula": "PdSO3", "space_group": "P2_1/m", "property": "Seebeck coefficient against doping and temperature", "of": {"carriers": "electrons"}, "method": {"name": "Boltzmann equation at a constant relaxation time, on HSE06's bands with spin–orbit coupling, as our own script fitted them to its levels and r²SCAN's", "program": "The DFT code and BoltzTraP2 26.3.1", "known_error": "In our only tests with gaps over 1 eV in r²SCAN, on three oxides and TiCoSb, whose gaps reach 2.2 eV, it fell short of all 14 measured coefficients, typically by a third."}, "notes": ["BoltzTraP2 interpolated the bands from 544 k-points that symmetry leaves distinct, and misses further points near the edges by about 3 meV.", "Each mass is that of one parabolic band with as many electrons and the same conductivity or Seebeck coefficient.", "While one sign of carrier conducts, the coefficient depends on how the relaxation time changes with energy, and not on its length. The second set of values has scattering in proportion to the density of states, which in doped crystals missed measurements by more, nearly always falling short, and sometimes had the wrong sign.", "The highest power factor is sought among the dopings of 10¹⁷ to 10²¹ per cm³ that give the coefficient the carriers' own sign, and leave the Fermi level within 0.5 eV of the gap.", "Doping only moves the Fermi level in the static crystal's bands, which is crude at 10²¹ per cm³. Phonon drag and polarons are left out, and whether the crystal can be so doped or so heated isn't calculated."], "caution": "Some of these results are doubtful; see the notes after them.", "values": {"net_doping_per_cm3": [1e+18, 1e+19, 1e+20, 1e+21], "seebeck_coefficient_microvolt_per_K": {"300 K": [-539, -341, -151, -30], "600 K": [-607, -409, -213, -62], "900 K": [-650, -452, -256, -95]}, "seebeck_coefficient_with_scattering_by_density_of_states_microvolt_per_K": {"300 K": [-504, -310, -137, 12], "600 K": [-585, -387, -193, -7], "900 K": [-619, -420, -222, -33]}, "seebeck_coefficient_by_axis_microvolt_per_K": {"best conducting": {"300 K": [-538, -341, -150, -25], "600 K": [-605, -407, -210, -72], "900 K": [-645, -446, -250, -107]}, "second": {"300 K": [-540, -343, -152, -35], "600 K": [-610, -412, -216, -53], "900 K": [-657, -459, -263, -82]}, "third": {"300 K": [-472, -274, -81, -131], "600 K": [-550, -353, -168, -156], "900 K": [-654, -458, -279, -178]}}, "conductivity_over_relaxation_time_1e18_per_ohm_m_s": {"300 K": [0.057, 0.57, 5.6, 46], "600 K": [0.055, 0.55, 5.4, 45], "900 K": [0.052, 0.52, 5.1, 43]}, "conductivity_over_relaxation_time_by_axis_1e18_per_ohm_m_s": {"best conducting": {"300 K": [0.092, 0.92, 9.1, 69], "600 K": [0.088, 0.88, 8.6, 67], "900 K": [0.081, 0.81, 8.0, 66]}, "second": {"300 K": [0.078, 0.78, 7.8, 68], "600 K": [0.076, 0.76, 7.6, 66], "900 K": [0.074, 0.74, 7.3, 62]}, "third": {"300 K": [0.0005, 0.0048, 0.032, 0.21], "600 K": [0.00028, 0.0028, 0.022, 0.25], "900 K": [0.00023, 0.0023, 0.021, 0.28]}}, "fermi_level_above_the_conduction_band_bottom_eV": {"300 K": [-0.1, -0.04, 0.04, 0.3], "600 K": [-0.25, -0.13, 0.01, 0.28], "900 K": [-0.41, -0.23, -0.04, 0.26]}, "conductivity_mass_in_electron_masses": {"300 K": [0.5, 0.5, 0.5, 0.62], "600 K": [0.51, 0.52, 0.52, 0.63], "900 K": [0.54, 0.55, 0.55, 0.66]}, "seebeck_mass_in_electron_masses": {"300 K": [1.4, 1.4, 1.3, 0.99], "600 K": [1.2, 1.2, 1.2, 1.1], "900 K": [1.1, 1.1, 1.1, 1.1]}, "highest_power_factor_over_relaxation_time_1e10_W_per_m_K2_s": {"300 K": 13, "600 K": 26, "900 K": 41}, "doping_at_that_power_factor_per_cm3": {"300 K": 9e+19, "600 K": 2e+20, "900 K": 3e+20}, "seebeck_coefficient_at_that_power_factor_microvolt_per_K": {"300 K": -160, "600 K": -165, "900 K": -158}, "gap_of_these_bands_eV": 2.38}, "structure": {"cell": {"a": 5, "b": 6.343, "c": 5.042, "beta": 119.34}, "sites": [["Pd", "2e", 0.157, 0.25, 0.3517], ["S", "2e", 1.0114, 0.25, 0.6906], ["O", "2e", 0.2816, 0.25, 1.001], ["O", "4f", 0.1983, 0.5679, 0.3555]], "relaxed_in": "r²SCAN+rVV10", "starting_structure": "a calculated one from the Alexandria database"}, "ground_state": {"method": "r²SCAN+rVV10", "program": "dft", "energy_above_hull_meV_per_atom": 53, "magnetic_order": "none"}, "notes_on_the_results": {"notes": ["The bands are r²SCAN's, corrected by a fit to HSE06's own levels at 77 k-points. Near the edges the fit misses a point that is left out of it by about 7 meV, on average.", "The bands have a gap of 2.38 eV, against a gap of 1.07 eV in r²SCAN with spin–orbit coupling.", "Within 0.3 eV of their bottom, the conduction bands have minima at the zone-boundary point k = (0, 0, 0.5) (one valley) and at the zone-boundary point k = (0, 0, 0.5) (one valley, 0.28 eV higher). Here k is in the reciprocal axes of the conventional cell. Near the valence band's top the fit misses one of HSE06's own levels by 29 meV. Valleys with a barrier of under 15 meV between them count as one.", "The values without an axis are for grains of all orientations side by side. In so low a symmetry the axes are the conductivity's principal ones, which are found anew at each doping and temperature. It can conduct under 5% as well along the third as it does at best, so the coefficient there is of little use.", "The remaining notes are on the crystal's structure and ground state.", "Learned potentials relaxed some other structures of this formula and put them higher, and DFT didn't calculate them, so one may still be lower.", "In our tests on compounds of Rh, Ir, Pd, Pt or Au with oxygen or a halogen, so narrow a gap in r²SCAN+rVV10 was typically 45 to 65% narrower than HSE06's, which may itself be too wide."]}, "run_times": {"this_property": ["r²SCAN single point, 2 runs (10 atoms): 9 s (60 k-points) and 13 s (288 k-points) on 4 vCPUs (AMD EPYC).", "r²SCAN single point with band energies, 3 runs (10 atoms, 60 k-points): from 7 s (bands at 10 k-points) to 13 s (bands at 121 k-points) on 4 vCPUs (AMD EPYC), summing to 30 s.", "r²SCAN+SOC single point with band energies, 8 runs (10 atoms, 60 k-points): from 10 s (bands at 37 k-points) to 24 s (bands at 103 k-points) on 16 vCPUs, summing to 2.2 min.", "Gaussian-process model of a hybrid's correction to the bands, 4 runs: 2 s each on 4 vCPUs (Intel Xeon), summing to 8 s.", "HSE06+SOC single point with band energies, 3 runs (10 atoms, 32 k-points, light settings): from 33 s to 81 s (both of those: bands at 19 k-points) on 16 vCPUs, summing to 2.6 min.", "BoltzTraP2, band interpolation and Boltzmann transport (10 atoms, 7 bands, 544 irreducible k-points): 8 s on 4 vCPUs (Intel Xeon).", "BoltzTraP2, band interpolation and search for valleys (10 atoms, 7 bands, 544 irreducible k-points): 4 s on 4 vCPUs (Intel Xeon).", "Together these used 81 vCPU-minutes."]}}